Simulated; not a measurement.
{"step": "H2* → 2 H*", "covered_by": "H*, 30 in the cell, or 21.4 a nm²", "face": "Al₃Ti(110)", "about": "Part of a network of reactions for the thermal atomic layer deposition of Al3Ti on itself. The slab was cut from the crystal at rev-vdW-DF2's lattice (a = 3.833, c = 8.610 Å), and is 8.1 Å thick, with its lowest 57% of atoms held and Al outermost. In rev-vdW-DF2 it had the lowest surface energy of 23 endings of 9 low-index faces that aren't polar, each in its smallest cell, at chemical potentials midway between those of the film's equilibria with its two neighbouring solids. In rev-vdW-DF2's tests of this slab with Cl, CO and an adatom, a finer k-mesh than the energies' moved an energy of adsorption by up to 0.03 eV (1.9%), a wider cell (where the site was the same) by 0.007 eV (0.5%), and more held layers by 0.07 eV (4.5%), where the percentages are of those energies' mean size.", "method": "Plane-wave PAW DFT in our DFT code. rev-vdW-DF2 made the structures and vibrations, from starts that learned potentials proposed, and r²SCAN+rVV10, optB88-vdW and RPBE are single points on those structures. optB88-vdW is close kin to rev-vdW-DF2, so their agreement shows little. RPBE has no dispersion, so it binds large fragments too weakly, to the slab and to each other. A star marks what is adsorbed. Energies are electronic, with no zero-point energy unless they say so. PET-MAD ran with D3 dispersion. The slab is Al66Ti18, with its lowest 48 atoms held, in a cell of 1.40 nm² by 25 Å, with a dipole correction. Its k-mesh is 2×2 shifted for structures and 3×3 shifted for energies, which are extrapolated from a Gaussian smearing of 0.2 eV. Each energy had a search for lower electronic states. rev-vdW-DF2's also tested for a magnet, and the other methods have spin only where it found one. In a bond or a structure the slab's atoms are marked (s) and the layer's (l), and z is from the slab's highest atom under the layer alone. Atoms count as bonded within 1.22 times the sum of their covalent radii plus 0.1 Å, and hollows of different stacking aren't told apart. Wavenumbers are with the slab held still, so by the reduced mass the stretch of a bond to one of its atoms is too low, by up to about half where that atom is much the lighter. The layer is held still too, so the stretch of a heavy atom's bond to one of its light atoms can be several times too low. The layer's copies are spectators, and whatever the equation names is added to them. Every structure has that same count, which stay whole on the slab but are arranged anew, and its energy is taken against the layer alone, as its own search arranged it, which needn't be the lowest way. What is added can squeeze the spectators into the rest of a small cell, which can cost more than on a wide face at this coverage. Only a metal atom that is added, bare or in a complex, may bond to spectators, and not if one of its ligands is their like. Any other bond to one counts as another species, and so as another step. Whether such a layer would form, or last at a process's temperature, isn't tested here. Each reactant and product is at its lowest found, in a cell of its own with the whole layer. But H2* was sought by landing the free molecule, so a lower form may lie behind a barrier. A path may pass through such a form, and the values still count from the given one.", "the_layer_alone_in_rev-vdW-DF2": {"copies_by_their_bonds": {"H to 2 Al and 1 Ti": 13, "H to 2 Al": 11, "H to 1 Al and 1 Ti": 4, "H to 1 Al": 2}, "copies_under_a_slab_atom": 1}, "search": "The learned potential PET-MAD began 18 scans and 40 guesses with the bonds half made, tried tops in 160 further arrangements of the spectators, and refined the lowest. DFT tried 3 of its lowest paths, and a lower one may exist. Moves between sites, of the spectators too, are taken to be faster than the step.", "known_errors": ["Against 15 barriers of small molecules on Ru, Rh, Ir and NiAl, derived from measurements (three are those of functionals that match molecular beams, one of them RPBE), the mean absolute error was 0.41 eV (46% of the mean size) in rev-vdW-DF2, 0.50 (55%) in r²SCAN+rVV10, 0.35 (39%) in optB88-vdW and 0.16 (18%) in RPBE. On average rev-vdW-DF2 put the 7 from the gas 0.56 eV (77%) too low, the 5 splittings on the surface 0.29 eV (31%) too low and the 3 recombinations 0.28 eV (22%) too high. In rev-vdW-DF2, 29 differences between them of over 0.2 eV (0.87 on average) were 58% off, and 86% had the right sign. So rev-vdW-DF2 missed our pass mark (0.2 eV and 25%, with differences under 50% off and 85% right in sign). RPBE met it. Trends between faces are barely tested. No measured case had a halogen, a precursor or a large ligand, or was on Mo or a silicide.", "That check is of clean faces. Among spectators only two values were checked, water's binding among O on Ru and CO's barrier to burning among O on Rh (with 0.44 of a layer, against the measured 0.5), and the mean absolute error was 0.18 eV (20% of the mean size) in rev-vdW-DF2, 0.33 (37%) in r²SCAN+rVV10, 0.18 (21%) in optB88-vdW and 0.27 (30%) in RPBE. These are too few for a pass.", "A lower arrangement may exist. A fragment that is no step's reactant has seldom had such a start.", "Of 161 random states and tops on covered faces, a search twice as long from another seed found one lower by over 0.1 eV for 29 (18%), by 1.12 eV at most, and only a higher one for 25. It found one for 1 of the 2 that had none.", "In 14 random cases with no spin in the narrower cells, VASP's r²SCAN+rVV10 gave the saddles' heights over their two ends within 0.008 eV of this program's on average (1.0% of their mean size), and 0.04 eV at worst."], "outcome": "The top is a saddle that was converged on DFT's forces, with a negative curvature along its mode. DFT relaxations from its two sides gave the structures before and after it. Those could stop at 0.05 eV/Å, so either may be a shelf and no true minimum.", "top_above_the_reactants_eV": {"covered": {"r²SCAN+rVV10": 1.45, "optB88-vdW": 1.64, "RPBE": 1.71}, "clean": {"rev-vdW-DF2": 0.45, "r²SCAN+rVV10": 0.46, "optB88-vdW": 0.47, "RPBE": 0.55}}, "top_above_the_free_molecule_eV": {"covered": {"r²SCAN+rVV10": 1.38, "optB88-vdW": 1.54, "RPBE": 1.73, "signs": "agree"}, "clean": {"rev-vdW-DF2": 0.4, "r²SCAN+rVV10": 0.41, "optB88-vdW": 0.41, "RPBE": 0.56}}, "top_above_the_products_eV": {"covered": {"r²SCAN+rVV10": 1.18, "optB88-vdW": 1.42, "RPBE": 1.23}, "clean": {"rev-vdW-DF2": 0.7, "r²SCAN+rVV10": 0.78, "optB88-vdW": 0.68, "RPBE": 0.54}}, "reaction_energy_eV": {"covered": {"rev-vdW-DF2": 0.33, "r²SCAN+rVV10": 0.26, "optB88-vdW": 0.22, "RPBE": 0.49, "range": "0.27 eV, 83% of their mean size (0.11 eV without RPBE)", "signs": "agree"}, "clean": {"rev-vdW-DF2": -0.25, "r²SCAN+rVV10": -0.32, "optB88-vdW": -0.21, "RPBE": 0.02}}, "rise_of_the_top_from_the_clean_face_eV": {"r²SCAN+rVV10": 0.97, "optB88-vdW": 1.13, "RPBE": 1.16, "signs": "agree"}, "rates": {"about": "By transition-state theory, at kT/h over the highest in free energy of the top and the two sides, with no tunnelling, diffusion or count of equivalent paths. Where two fragments meet, a constant is per site, and is to be multiplied by both coverages. The adsorbate's atoms vibrate harmonically on a rigid slab, with imaginary modes and those under 50 cm⁻¹ raised to that, which understates the entropy of what is loosely bound. They leave out the layer's own vibrations and the entropy of its arrangements.", "°C": [200, 300, 400], "forward": {"rev-vdW-DF2_zero_point_change_to_the_top_eV": -0.01, "rev-vdW-DF2_prefactor_over_the_top_at_300_°C_per_s": "1.0e+11", "log10_rate_constant_per_s": {"rev-vdW-DF2": [-4.9, -2.3, -0.4], "r²SCAN+rVV10": [-4.1, -1.6, 0.2], "optB88-vdW": [-6.1, -3.3, -1.3], "RPBE": [-6.9, -3.9, -1.8], "range": [2.8, 2.3, 2.0], "range_without_RPBE": [2.0, 1.7, 1.5]}}, "backward": {"rev-vdW-DF2_zero_point_change_to_the_top_eV": -0.06, "rev-vdW-DF2_prefactor_over_the_top_at_300_°C_per_s": "7.2e+12", "log10_rate_constant_per_s": {"rev-vdW-DF2": [0.7, 2.9, 4.4], "r²SCAN+rVV10": [0.8, 3.0, 4.5], "optB88-vdW": [-1.7, 0.9, 2.7], "RPBE": [0.4, 2.6, 4.1], "range": [2.5, 2.1, 1.8], "range_without_RPBE": [2.5, 2.1, 1.8]}}, "from_the_gas": {"about": "Of an ideal gas that is trapped at every collision, and then either leaves or takes this step, on 15 sites a nm². It assumes a free way to where the path begins, which may be a ready hole in the layer, so the real chance may be orders of magnitude lower.", "collisions_per_site_and_s_at_10_Pa": [57000.0, 52000.0, 48000.0], "log10_chance_per_collision_if_the_way_in_is_free": {"rev-vdW-DF2": [-17.3, -14.7, -12.8], "r²SCAN+rVV10": [-16.6, -14.0, -12.2], "optB88-vdW": [-18.4, -15.5, -13.5], "RPBE": [-20.4, -17.2, -14.9], "range": [3.8, 3.2, 2.7], "range_without_RPBE": [1.8, 1.5, 1.3]}}}, "in_rev-vdW-DF2": {"apart": {"H2*": "it lies clear of the slab", "H*": "H to 1 Al"}, "along_the_path": {"before": {"eV_against_the_top_on_the_structures_mesh": -1.01, "parting_H1–H2_Å": 0.75, "bonded": "it lies clear of the slab"}, "top": {"eV_against_the_top_on_the_structures_mesh": 0.0, "parting_H1–H2_Å": 1.1, "bonded": "H to 1 Al (×2)"}, "after": {"eV_against_the_top_on_the_structures_mesh": -0.95, "parting_H1–H2_Å": 2.41, "bonded": "H to 3 Al; H to 1 Al"}}, "at_the_top": {"bonds_to_the_slab_Å": {"H1–Al(s)": [1.77], "H2–Al(s)": [1.72]}, "bader_charge_e": -0.87, "bader_charges_e": {"H1": -0.5, "H2": -0.37}, "work_function_eV": {"the_layer_alone": 4.34, "with_it": 4.17}, "wavenumbers_cm-1": "1197i 577 649 865 1329 1469", "to_the_nearest_spectators_Å": ["H1–H(l) 2.20", "H2–H(l) 2.27", "H1–H(l) 2.28"], "structure_Å": "H1 0.00 0.00 0.19; H2 0.62 -0.35 1.03; Al(s) 1.24 -1.13 -0.37; H(l) -1.49 -1.07 1.41; H(l) 2.48 0.21 -0.15; H(l) 1.20 1.75 -0.62"}}, "notes": ["On the clean face, the reactants are still whole on both sides of the saddle, so it only changes how they're bound. ", "The two faces' tops are bound in unlike ways, so their difference includes a change of path."], "notes_on_the_results": {"doubts": ["H*, with the layer, moves an atom of the slab by about 1.45 Å, so it doesn't simply lie on the face as that was cut."]}, "run_times": ["a search for a fragment's layers with the learned potential PET-MAD (117 atoms): 3,284 s on 16 vCPUs (AMD EPYC).", "anneals by molecular dynamics, and relaxations with a learned potential, and not DFT (114 atoms): 119 s on one shared H100.", "relaxations with a learned potential, and not DFT (114 atoms): 2 s on one shared H100.", "rev-vdW-DF2 relaxation of a slab in our DFT code, 5 runs (114 atoms): 76 to 151 s each on 16 vCPUs (AMD EPYC).", "rev-vdW-DF2 single point on a slab in our DFT code, with a search for lower electronic states, 4 runs (114 to 116 atoms): 31 to 287 s each on 16 vCPUs (AMD EPYC, Intel Xeon).", "a search for a fragment's poses with the learned potential PET-MAD (86 atoms): 191 s on 16 vCPUs (Intel Xeon).", "a search for a step's saddles with the learned potential PET-MAD, 2 runs (86 to 116 atoms): 923 to 3,068 s each on 16 vCPUs (AMD EPYC, Intel Xeon).", "a search for a fragment's poses among spectators with the learned potential PET-MAD (116 atoms): 567 s on 16 vCPUs (AMD EPYC).", "rev-vdW-DF2 search for a saddle and its ends in our DFT code, with the learned potential PET-MAD choosing the steps (116 atoms): 2,317 s on 16 vCPUs (Intel Xeon).", "r²SCAN+rVV10 single point on a slab in our DFT code, with a search for lower electronic states, 2 runs (114 to 116 atoms): 164 to 184 s each on 16 vCPUs (Intel Xeon).", "optB88-vdW single point on a slab in our DFT code, with a search for lower electronic states, 2 runs (114 to 116 atoms): 50 to 59 s each on 16 vCPUs (AMD EPYC, Intel Xeon).", "RPBE single point on a slab in our DFT code, with a search for lower electronic states, 2 runs (114 to 116 atoms): 37 to 102 s each on 16 vCPUs (AMD EPYC, Intel Xeon).", "rev-vdW-DF2 force constants of an adsorbate by finite differences in our DFT code (116 atoms): 122 s on 16 vCPUs (AMD EPYC)."]}